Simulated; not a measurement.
{"formula": "K4TiO4", "space_group": "P-1", "property": "effective masses", "method": {"name": "r²SCAN without spin–orbit coupling or phonons, as the bare bands' conductivity masses, averaged over each edge's carriers at 300 K", "program": "The DFT code and BoltzTraP2 26.3.1", "known_error": "We have no test on bands as narrow as its holes', whose masses depend strongly on the functional, and whose real carriers often hop as small polarons, while in our tests the electrons' masses of 12 semiconductors were 8% off HSE06's."}, "notes": ["A carrier's mass is the harmonic mean over directions.", "The distance to the next band is the least at one k-point, among the states within 0.1 eV of the edge.", "A density-of-states mass gives the effective density of states at 300 K, and can lie under the conductivity mass where a band isn't parabolic.", "Coordinates of k are in the reciprocal axes of the conventional cell.", "The remaining notes are on the crystal's structure and ground state.", "In a wide-gap oxide of Ti, V, Nb, Ta, Mo or W, the gap in r²SCAN is typically 0 to 15% below the measured edge of absorption, by our tests."], "caution": "The crystal's structure or ground state is in some doubt; see the notes after the results.", "structure": {"cell": {"a": 6.372, "b": 6.436, "c": 9.471, "alpha": 72.39, "beta": 79.99, "gamma": 66.83}, "sites": [["K", "2i", 0.2198, 0.4632, 0.1217], ["K", "2i", 0.2479, 0.2679, 0.5329], ["K", "2i", 0.2488, 0.9202, 0.3403], ["K", "2i", 0.2782, 0.009, 0.9399], ["Ti", "2i", 0.271, 0.6561, 0.7473], ["O", "2i", 0.0462, 0.7887, 0.8769], ["O", "2i", 0.1224, 0.6688, 0.5945], ["O", "2i", 0.4453, 0.3564, 0.8433], ["O", "2i", 0.4522, 0.833, 0.69]], "relaxed_in": "r²SCAN", "starting_structure": "a calculated one from the Materials Project"}, "values": {"electron_mass_mₑ": 0.63, "electron_masses_by_direction_mₑ": {"at 28° from the normal to the bc plane": 0.57, "at 23° from b": 0.64, "at 7° from [101]": 0.71}, "electron_density_of_states_mass_mₑ": 0.63, "effective_density_of_conduction_states_at_300_K_per_cm3": 1.2e+19, "conduction_bottom_at": "Γ", "distance_to_the_next_conduction_band_eV": 0.87, "hole_mass_mₑ": 12, "hole_masses_by_direction_mₑ": {"at 14° from b": 7.7, "at 15° from the normal to the bc plane": 12, "at 15° from c": 24}, "hole_density_of_states_mass_mₑ": 9.6, "effective_density_of_valence_states_at_300_K_per_cm3": 7.4e+20, "valence_top_at": "zone-boundary point k = (0.5, 0.5, 0)", "distance_to_the_next_valence_band_eV": 0.0}, "ground_state": {"method": "r²SCAN", "program": "dft", "energy_above_hull_meV_per_atom": 0, "magnetic_order": "none"}, "notes_on_the_results": {"notes": ["The remaining notes are on the crystal's structure and ground state.", "Learned potentials relaxed some other structures of this formula and put them higher, and DFT didn't calculate them, so one may still be lower."]}, "run_times": {"this_property": ["r²SCAN single point with band energies, 5 runs (18 atoms, 32 k-points): from 9 s (bands at 85 k-points) to 34 s (bands at 320 k-points) on 16 vCPUs (Intel Xeon), summing to 96 s.", "BoltzTraP2, band interpolation and Boltzmann transport (18 atoms, 7 bands, 602 irreducible k-points): 8 s on 4 vCPUs (AMD EPYC).", "Together these used 26 vCPU-minutes."]}}